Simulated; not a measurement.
{"formula": "Nd2CuScS5", "space_group": "Cmc2_1", "property": "electric field gradients and quadrupole couplings", "method": {"name": "r²SCAN", "program": "our DFT code", "known_error": "In our tests on 74 crystals, 83 quadrupole couplings of various elements lay typically 10% from the measured ones, and within 25% four times in five, though small ones can be far off."}, "notes": ["The gradients are for atoms at rest. Vzz is the tensor's principal value of largest size. A coupling is the size of eQVzz/h, for the isotope's tabulated quadrupole moment Q (Stone, IAEA, INDC(NDS)-0833, 2021). A site's number counts its element's sites in the structure's order.", "Any hyperfine field from the 4f moments of Nd is left out.", "The remaining notes are on the crystal's structure and ground state.", "Nd is calculated as trivalent, with its 4f electrons held in the core, so their moment and levels are left out. Its PAW file is pslibrary's, regenerated with an added f projector that was set by agreement with VASP.", "r²SCAN puts Cu's and Ag's filled d levels too high, so such a compound's gap is typically 0.6 to 1.1 eV too narrow, and can close."], "caution": "Some of these results are doubtful; see the notes after them.", "values": {"sites": {"Nd1": {"Vzz_1e21_V_per_m2": null}, "Nd2": {"Vzz_1e21_V_per_m2": null}, "Cu": {"Vzz_1e21_V_per_m2": 4.74, "asymmetry": 0.23, "Vzz_axis": "at 72° to its shortest bond (to S)", "isotope": "63Cu", "quadrupole_coupling_size_MHz": 25.2, "highest_NQR_line_MHz": 12.7}, "Sc": {"Vzz_1e21_V_per_m2": -2.46, "asymmetry": 0.48, "isotope": "45Sc", "quadrupole_coupling_size_MHz": 13.1, "highest_NQR_line_MHz": 2.74}, "S1": {"Vzz_1e21_V_per_m2": -2.69, "asymmetry": 0.38, "isotope": "33S", "quadrupole_coupling_size_MHz": 4.52, "highest_NQR_line_MHz": 2.31}, "S2": {"Vzz_1e21_V_per_m2": -3.26, "asymmetry": 0.36, "isotope": "33S", "quadrupole_coupling_size_MHz": 5.47, "highest_NQR_line_MHz": 2.79}, "S3": {"Vzz_1e21_V_per_m2": 1.43, "asymmetry": 0.29, "isotope": "33S", "quadrupole_coupling_size_MHz": 2.4, "highest_NQR_line_MHz": 1.22}, "S4": {"Vzz_1e21_V_per_m2": -3.12, "asymmetry": 0.72, "isotope": "33S", "quadrupole_coupling_size_MHz": 5.23, "highest_NQR_line_MHz": 2.83}, "S5": {"Vzz_1e21_V_per_m2": -0.85, "asymmetry": 0.51, "isotope": "33S", "quadrupole_coupling_size_MHz": 1.43, "highest_NQR_line_MHz": 0.746}}}, "structure": {"cell": {"a": 3.861, "b": 16.559, "c": 11.51}, "sites": [["Nd", "4a", 0, 0.1098, 0], ["Nd", "4a", 0, 0.1261, 0.3782], ["Cu", "4a", 0, 0.4375, 0.2345], ["Sc", "4a", 0, 0.1944, 0.676], ["S", "4a", 0, 0.0484, 0.6306], ["S", "4a", 0, 0.2875, 0.0233], ["S", "4a", 0, 0.3091, 0.3305], ["S", "4a", 0, 0.3528, 0.6851], ["S", "4a", 0, 0.4984, 0.9075]], "relaxed_in": "r²SCAN", "starting_structure": "a calculated one from the Alexandria database"}, "ground_state": {"method": "r²SCAN", "program": "our DFT code", "energy_above_hull_meV_per_atom": 4, "magnetic_order_without_4f_moments": "none"}, "notes_on_the_results": {"notes": ["In 10²¹ V/m², Vzz comes out as −6.6 (asymmetry 0.91) at Nd1 and −5.62 (asymmetry 0.77) at Nd2. That isn't given as a value, since the 4f electrons are frozen as a round shell, which leaves out their own gradient.", "By Löwdin's projections, Cu's d orbitals hold 9.73 electrons, and dxy + dx²−y² − (dxz + dyz)/2 − dz² is 0.00, with z along the axis of Vzz. These counts move charge from anions to cations, so they compare only between sites with like neighbours, and to about 0.03 electron. A positive imbalance makes Vzz more positive, but uneven p orbitals, which aren't counted, often outweigh it.", "Where the asymmetry is near 1, Vzz's sign and axis say little."]}, "run_times": {"this_property": ["Our DFT code, r²SCAN single point with electric field gradients (18 atoms, 120 k-points): 53 s on 4 vCPUs (Intel Xeon).", "Our DFT code, r²SCAN single point (18 atoms, 120 k-points): 75 s on 4 vCPUs (Intel Xeon).", "Together these used 8.5 vCPU-minutes."]}}